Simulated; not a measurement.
{"formula": "Sr6TaO8", "space_group": "Fm-3m", "property": "phonon spectrum", "method": {"name": "harmonic phonons by finite displacements in r²SCAN", "program": "The DFT code for the forces and phonopy 4.13 for the interpolation, with our own scripts for the force constants and sums", "known_error": "In our tests on crystals that r²SCAN makes magnetic metals, the highest optical frequency at Γ, without any longitudinal shift, was typically 4% from the measured one and at worst 19% (12 crystals), but it gave a stable ferromagnet (hcp Co) a large imaginary mode in two programs."}, "notes": ["The force constants are from frozen waves at 3 distinct wavevectors, on a superlattice that is at least 14 Å across.", "The electrons are smeared by 0.15 eV, which weakens any anomaly that comes from the Fermi surface.", "The sums over the modes are given whether or not the crystal survives to each temperature, and leave out anharmonicity, thermal expansion, the electrons' part and the spins' part.", "The k-points can move a metal's low modes far: in our tests a denser mesh raised one by half in one metal, and made a large imaginary one real in another.", "The spectrum is that of this magnetic state, and weak moments that the real metal lacks could hide an instability.", "An instability that the Fermi surface causes between the calculated wavevectors could be missed, as could a weak one to a uniform strain.", "The Debye temperature is that of a Debye spectrum with the same mean frequency, and can lie far from the usual one, which rests on the sound waves.", "The dispersion's lines are in the reciprocal axes of the conventional cell, and run from Γ up to the wave that doubles the primitive cell. A point with * is interpolated, which is least sure for the lowest branches, and can make a real mode imaginary.", "The values leave out spin–orbit coupling.", "The remaining notes are on the crystal's structure and ground state.", "Without a U, r²SCAN can turn an insulating oxide or halide with moments into a metal.", "r²SCAN can give a metal moments that are too large, or that the real one lacks, and can choose the wrong order."], "caution": "Some of these results are doubtful; see the notes after them.", "values": {"has_imaginary_modes": false, "highest_frequency_cm-1": 686, "optical_frequencies_at_gamma_cm-1": [48, 48, 48, 99, 99, 99, 119, 119, 119, 123, 123, 162, 162, 162, 185, 185, 185, 234, 234, 234, 239, 239, 239, 241, 265, 265, 265, 328, 328, 328, 329, 329, 329, 405, 405, 405, 430, 430, 430, 507, 507, 673], "frequencies_at_zone_boundary_cm-1": {"L": [51, 51, 55, 72, 72, 93, 93, 103, 115, 118, 136, 136, 140, 140, 146, 146, 167, 177, 177, 201, 208, 209, 209, 216, 248, 248, 255, 281, 290, 290, 305, 305, 327, 357, 357, 378, 399, 406, 406, 408, 462, 462, 470, 470, 683], "X": [52, 62, 62, 79, 79, 90, 90, 102, 113, 122, 124, 124, 131, 147, 160, 160, 168, 168, 170, 192, 192, 195, 208, 232, 233, 233, 274, 274, 280, 288, 295, 295, 302, 369, 371, 371, 382, 382, 417, 432, 432, 444, 460, 501, 686]}, "dispersion_cm-1": {"(ζ, 0, 0)": {"ζ = 0": [0, 0, 0, 48, 48, 48, 99, 99, 99, 119, 119, 119, 123, 123, 162, 162, 162, 185, 185, 185, 234, 234, 234, 239, 239, 239, 241, 265, 265, 265, 328, 328, 328, 329, 329, 329, 405, 405, 405, 430, 430, 430, 507, 507, 673], "ζ = 1/2*": [46, 46, 50, 66, 66, 74, 94, 94, 112, 123, 124, 124, 125, 134, 159, 159, 165, 180, 180, 189, 209, 209, 225, 233, 239, 239, 265, 270, 270, 307, 307, 307, 313, 336, 353, 353, 403, 403, 424, 427, 428, 428, 480, 506, 680], "ζ = 1": [52, 62, 62, 79, 79, 90, 90, 102, 113, 122, 124, 124, 131, 147, 160, 160, 168, 168, 170, 192, 192, 195, 208, 232, 233, 233, 274, 274, 280, 288, 295, 295, 302, 369, 371, 371, 382, 382, 417, 432, 432, 444, 460, 501, 686]}, "(ζ, ζ, 0)": {"ζ = 0": [0, 0, 0, 48, 48, 48, 99, 99, 99, 119, 119, 119, 123, 123, 162, 162, 162, 185, 185, 185, 234, 234, 234, 239, 239, 239, 241, 265, 265, 265, 328, 328, 328, 329, 329, 329, 405, 405, 405, 430, 430, 430, 507, 507, 673], "ζ = 1/2*": [46, 59, 63, 68, 70, 90, 97, 100, 109, 121, 124, 130, 141, 145, 145, 154, 171, 176, 176, 195, 206, 208, 211, 212, 248, 253, 256, 275, 288, 290, 296, 305, 335, 350, 352, 372, 398, 407, 407, 416, 434, 459, 470, 491, 683], "ζ = 1": [52, 62, 62, 79, 79, 90, 90, 102, 113, 122, 124, 124, 131, 147, 160, 160, 168, 168, 170, 192, 192, 195, 208, 232, 233, 233, 274, 274, 280, 288, 295, 295, 302, 369, 371, 371, 382, 382, 417, 432, 432, 444, 460, 501, 686]}, "(ζ, ζ, ζ)": {"ζ = 0": [0, 0, 0, 48, 48, 48, 99, 99, 99, 119, 119, 119, 123, 123, 162, 162, 162, 185, 185, 185, 234, 234, 234, 239, 239, 239, 241, 265, 265, 265, 328, 328, 328, 329, 329, 329, 405, 405, 405, 430, 430, 430, 507, 507, 673], "ζ = 1/4*": [37, 37, 51, 59, 59, 75, 98, 98, 103, 117, 126, 126, 130, 130, 156, 156, 167, 182, 182, 190, 221, 221, 223, 228, 245, 245, 249, 276, 276, 294, 305, 315, 315, 343, 343, 352, 399, 418, 418, 427, 428, 428, 497, 497, 678], "ζ = 1/2": [51, 51, 55, 72, 72, 93, 93, 103, 115, 118, 136, 136, 140, 140, 146, 146, 167, 177, 177, 201, 208, 209, 209, 216, 248, 248, 255, 281, 290, 290, 305, 305, 327, 357, 357, 378, 399, 406, 406, 408, 462, 462, 470, 470, 683]}}, "density_of_states": {"bin_width_cm-1": 40, "percent_of_modes": [0, 11, 10, 14, 11, 8, 9, 9, 6, 5, 8, 4, 3, 0, 0, 0, 0, 2]}, "mean_frequency_cm-1": 244, "mean_frequency_by_element_cm-1": {"Sr": 130, "Ta": 166, "O": 339}, "debye_temperature_of_the_mean_frequency_K": 468, "widest_gap_cm-1": 166, "branch_groups": [{"branches": 44, "range_cm-1": [0, 507], "kinetic_energy_percent": {"O": 52, "Sr": 41}}, {"branches": 1, "range_cm-1": [673, 686], "kinetic_energy_percent": {"O": 100}}], "zero_point_energy_meV_per_atom": 45.4, "vibrational_free_energy_meV_per_atom": {"50 K": 45, "100 K": 42, "200 K": 27, "298 K": 4, "600 K": -110, "1000 K": -319}, "vibrational_entropy_J_per_K_mol_atoms": {"50 K": 2.7, "100 K": 8.5, "200 K": 19.3, "298 K": 27.4, "600 K": 43.6, "1000 K": 56.0}, "isochoric_heat_capacity_J_per_K_mol_atoms": {"50 K": 5.3, "100 K": 11.8, "200 K": 19.0, "298 K": 21.7, "600 K": 24.0, "1000 K": 24.6}, "isochoric_specific_heat_at_298_K_J_per_g_K": 0.39, "mean_on_site_force_constant_N_per_m": {"Sr": 104, "Ta": 412, "O": 122}, "rms_displacement_along_one_axis_at_298_K_Å": {"Sr": 0.098, "Ta": 0.065, "O": 0.093}, "rms_displacement_along_one_axis_at_0_K_Å": {"Sr": 0.043, "Ta": 0.028, "O": 0.061}}, "structure": {"cell": {"a": 10.187}, "sites": [["Sr", "24d", 0, 0.25, 0.25], ["Ta", "4a", 0, 0, 0], ["O", "8c", 0.25, 0.25, 0.25], ["O", "24e", 0.1972, 0, 0]], "relaxed_in": "r²SCAN", "starting_structure": "a calculated one from the Alexandria database"}, "ground_state": {"method": "r²SCAN", "program": "dft", "energy_above_hull_meV_per_atom": 63, "magnetic_order": "ferromagnetic", "kind_of_order_is_decided_in_this_method": false}, "notes_on_the_results": {"notes": ["The zone's boundary is listed only where a wave doubles the cell. The softest mode there has 80% of its kinetic energy on Sr and 13% on Ta, and moves the atoms mostly across the wavevector. Sr moves furthest.", "It's calculated as a metal, without LO–TO splitting, so if the real crystal has a gap, the top of each band of modes may be too low.", "The forces are those of its calculated ferromagnetic order at 0 K.", "The remaining notes are on the crystal's structure and ground state.", "The magnetic order is undecided, since a rougher run with opposed spins, which are slight within the atomic spheres, ended near or below parallel spins and wasn't followed up.", "The ground state's Fermi level lies about 1.1 eV above a gap of about 3.3 eV, with 1 electron between them for every 15 atoms."]}, "run_times": {"this_property": ["r²SCAN single point (15 atoms, 8×8×8 k-mesh, spin-polarised): 23 s on 4 vCPUs (AMD EPYC).", "r²SCAN single point, 17 runs (spin-polarised): from 75 s (15 atoms, 8×8×8 k-mesh) to 6.6 min (30 atoms, 256 k-points) on 16 vCPUs, summing to 60 min.", "phonopy, phonon spectrum and thermal properties from given force constants (15 atoms): 3 s on 4 vCPUs (AMD EPYC).", "phonopy, phonon density of states from given force constants (15 atoms): 2 s on 4 vCPUs (AMD EPYC).", "phonopy, phonon dispersion from given force constants (15 atoms): 2 s on 4 vCPUs (AMD EPYC).", "Together these used 16 vCPU-hours."]}}